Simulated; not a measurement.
{"formula": "BiCu2GaSe4", "space_group": "I-42m", "property": "refractive index and optical absorption", "method": {"name": "r²SCAN+rVV10 by independent particles, moved to HSE06's gap, without excitons, local fields, phonons or spin–orbit coupling", "program": "dft", "known_error": "In our tests on 54 crystals with direct gaps over 1.2 eV, it missed the refractive index measured below the gap by 3% on average, while Abbe numbers were about a quarter too high, and absorption near the edge was often only half the measured."}, "notes": ["If p, d or f levels of Bi form a band edge, spin–orbit coupling mixes them, which can brighten a weak or forbidden transition, though not one that parity forbids.", "The onsets share the error of HSE06's gap. In our tests on 56 compounds of Tl, Pb or Bi, HSE06 without spin–orbit coupling missed the measured gap by 0.5 eV on average, and was usually too wide.", "The remaining notes are on the crystal's structure and ground state.", "The ground state's two gaps alone don't show whether spin–orbit coupling has inverted the bands.", "r²SCAN+rVV10 puts Cu's and Ag's filled d levels too high, so such a compound's gap is typically 0.6 to 1.1 eV too narrow, and can close.", "With spin–orbit coupling a gap in r²SCAN+rVV10 is usually too narrow, unless the bands are inverted, so it needn't be nearer the real one than the gap without."], "caution": "Some of these results are doubtful; see the notes after them.", "structure": {"cell": {"a": 5.908, "c": 11.109}, "sites": [["Bi", "2a", 0, 0, 0], ["Cu", "4d", 0, 0.5, 0.25], ["Ga", "2b", 0, 0, 0.5], ["Se", "8i", 0.2191, 0.2191, 0.3574]], "relaxed_in": "r²SCAN+rVV10", "starting_structure": "a calculated one from the Alexandria database"}, "values": {"refractive_index_at_long_wavelengths": 3.08, "electronic_permittivity": 9.51, "refractive_index_at_589_nm": 3.82, "refractive_index_at_589_nm_by_polarisation": {"across c": 3.97, "along c": 3.51}, "birefringence_at_long_wavelengths": 0.114, "birefringence_at_589_nm": 0.463, "abbe_number": null, "onset_of_direct_absorption_at_1_per_μm_eV": 1.69, "onset_above_band_gap_eV": 0.87, "onset_of_direct_absorption_at_10_per_μm_eV": 2.19, "direct_absorption_at_589_nm_per_μm": 7.6, "efficiency_of_an_ideal_solar_cell_0.5_μm_thick_by_direct_absorption_percent": 11.0}, "ground_state": {"method": "r²SCAN+rVV10", "program": "dft", "energy_above_hull_meV_per_atom": 89, "magnetic_order": "none"}, "notes_on_the_results": {"notes": ["Every transition is moved up by 0.74 eV, which makes the least direct gap 1.58 eV, as in HSE06. The band gap in HSE06 is 0.82 eV, and without phonons nothing is absorbed between the two.", "The transition across r²SCAN+rVV10's least direct gap, at Γ, is forbidden or nearly so: its Kane energy 2|p|²/m is under 0.01 eV. The first transition at that point whose mean Kane energy is 1 eV or more lies 1.01 eV higher.", "The polarisations' onsets lie close together: their spread, from where one reaches 1 per μm to where all do, is 0.02 eV.", "Up to 9 eV, the mean ε₂, smoothed by 0.1 eV, has peaks of 10 at 2.8 eV, 11 at 3.7 eV and 10 at 5.4 eV.", "Light of 589 nm lies above the direct gap, so the index there is the real part of a complex one, which we haven't tested and which can change fast with the wavelength. The mean index doesn't rise from 656 nm to 486, where it is 3.67 and 3.53, so it has no Abbe number.", "Sunlight (AM1.5G) offers 53.3 mA/cm² above the band gap of 0.82 eV, of which a film 500 nm thick on a mirror, with no reflection at its front, absorbs 23.4 by direct transitions. With only the radiative loss of a perfect absorber with that gap, a film's efficiency would be 11.0%. With so indirect a gap a real film also absorbs with a phonon's help, as silicon does, and could be far more efficient.", "Spin–orbit coupling, which is left out, narrows the least direct gap by 0.52 eV, and may move the onsets by as much. The absorption at 589 nm could then be much stronger. A solar cell's efficiency could be far from this one."]}, "run_times": {"this_property": ["HSE06 single point with band energies (8 atoms, 75 k-points, bands at 6 k-points): 27 s on 16 vCPUs (AMD EPYC).", "HSE06 single point (8 atoms, 75 k-points): 20 s on 16 vCPUs (AMD EPYC).", "r²SCAN+rVV10 single point with independent-particle optics (8 atoms, 200 k-points, 100-point k-mesh for the optics, 102 bands, k·p interpolation between the k-points): 48 s on 4 vCPUs (AMD EPYC).", "r²SCAN+rVV10 single point with independent-particle optics (8 atoms, 200 k-points, 1 k-point for the optics, 13 empty bands): 42 s on 4 vCPUs (AMD EPYC).", "Together these used 19 vCPU-minutes."]}}